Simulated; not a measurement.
{"formula": "Er2OBr3", "space_group": "C2/m", "property": "band gap", "method": {"name": "HSE06, without phonons or spin–orbit coupling", "program": "our DFT code", "known_error": "In our tests on six semiconductors with 4f electrons in the core, HSE06's gap was narrower than the measured one, mostly an edge of absorption, by 0.35 eV on average and by up to 0.6."}, "notes": ["HSE06's band edges were sought on its k-mesh, at points where the ground state's bands lie at or near their edges, and where its own levels pointed to a narrower gap. So a place that symmetry doesn't fix is usually taken from those bands, and is only rough.", "Real 4f levels can lie within the gap, and absorb light below it.", "Coordinates of k are in the reciprocal axes of the conventional cell.", "The remaining notes are on the crystal's structure and ground state.", "Er is calculated as trivalent, with its 4f electrons held in the core, so their moment and levels are left out. Its PAW file is pslibrary's, regenerated with an added f projector that was set by agreement with VASP."], "values": {"band_gap_eV": 1.53, "gap_type": "indirect", "valence_top_at": "near k = (0, 0.49, 0)", "conduction_bottom_at": "Γ", "least_direct_gap_eV": 1.68, "least_direct_gap_at": "zone-boundary point k = (0, 0, 0.5)"}, "structure": {"cell": {"a": 16.65, "b": 3.858, "c": 10.706, "beta": 121.58}, "sites": [["Er", "4i", 0.0756, 0, 0.4557], ["Er", "4i", 0.3695, 0, 0.2208], ["O", "4i", 0.081, 0, 0.6682], ["Br", "4i", 0.1643, 0, 0.0135], ["Br", "4i", 0.2765, 0, 0.3842], ["Br", "4i", 0.455, 0, 0.7667]], "relaxed_in": "r²SCAN+rVV10", "starting_structure": "a calculated one from the Alexandria database"}, "ground_state": {"method": "r²SCAN+rVV10", "program": "our DFT code", "energy_above_hull_meV_per_atom": 13, "band_gap_eV": 1.16, "magnetic_order_without_4f_moments": "none"}, "run_times": {"this_property": ["Our DFT code, HSE06 single point with band energies (12 atoms, 81 k-points, bands at 9 k-points): 6.7 min on 16 vCPUs (Intel Xeon)."]}}